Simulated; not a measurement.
{"formula": "Co2Rh2IrPt2", "space_group": "C2/m", "property": "plasma frequency and Fermi velocity", "method": {"name": "r²SCAN", "program": "The DFT code and BoltzTraP2 26.3.1", "known_error": "In our tests on 28 metals, its plasma frequencies missed the measured ones by 13% in the median and were mostly too high, most of all in the magnets Fe and FeSn, at 1.7 and 2.6 times the measured."}, "notes": ["BoltzTraP2 interpolated the bands from 12389 irreducible k-points. The sums over the Fermi surface are at 300 K, without spin–orbit coupling. The plasma frequency is Drude's, unscreened. All electrons are taken to have one mean free path λ, which isn't calculated. Correlations that make electrons heavier are left out.", "These are the figures of the magnetic order that is given, and can change much with that order.", "The remaining notes are on the crystal's structure and ground state.", "r²SCAN puts the magnetic metals Cr, Fe and Co too low in energy beside many of their compounds, so one that has been made can seem unstable, most of all where that element is among its competing phases.", "r²SCAN can give a metal moments that are too large, or that the real one lacks, and can choose the wrong order."], "values": {"plasma_frequency_eV": 3.96, "rms_fermi_velocity_1e5_m_per_s": 2.75, "resistivity_times_mean_free_path_1e-16_ohm_m2": 10.0, "lowest_plasma_frequency_eV": 3.67, "highest_plasma_frequency_eV": 4.2, "resistivity_times_mean_free_path_along_best_axis_1e-16_ohm_m2": 9.18, "resistivity_times_mean_free_path_along_worst_axis_1e-16_ohm_m2": 11.5, "spin_polarisation_of_current_percent": -23}, "structure": {"cell": {"a": 8.463, "b": 3.804, "c": 5.99, "beta": 97.45}, "sites": [["Co", "4i", 0.2825, 0, 0.8732], ["Rh", "4i", 0.4295, 0, 0.2737], ["Ir", "2a", 0, 0, 0], ["Pt", "4i", 0.1458, 0, 0.4202]], "relaxed_in": "r²SCAN", "starting_structure": "a calculated one from the Alexandria database"}, "ground_state": {"method": "r²SCAN", "program": "dft", "energy_above_hull_meV_per_atom": 79, "magnetic_order": "ferromagnetic"}, "notes_on_the_results": {"notes": ["The plasma frequency is 4.20 eV at 4° from the normal to the bc plane, 4.01 along b and 3.67 at 4° from c, with a root mean square of 3.96.", "The resistivity times λ is 9.18 × 10⁻¹⁶ Ω m² normal to the bc plane, 9.70 along b and 11.5 along c, with a harmonic mean of 10.0.", "The mean plasma frequency is 2.46 eV for the majority spin and 3.11 eV for the minority spin, which add in squares. In these sums the two spins have 0.55 and 0.53 states per eV and atom, with root-mean-square velocities of 2.39 and 3.08 × 10⁵ m/s. With one relaxation time, the current's spin polarisation is 23%, in favour of the minority spin."]}, "run_times": {"this_property": ["r²SCAN single point with band energies, 42 runs (7 atoms, 960 k-points, spin-polarised): from 16 s (bands at 539 k-points) to 58 s (bands at 494 k-points) on 16 vCPUs, summing to 21 min.", "BoltzTraP2, band interpolation and Boltzmann transport, 3 runs (7 atoms, 16 bands): from 7 s (216 irreducible k-points) to 18 s (1,614 irreducible k-points) on 4 vCPUs (Intel Xeon), summing to 33 s.", "BoltzTraP2, band interpolation and Boltzmann transport, 2 runs (7 atoms, 16 bands): 53 s (4,450 irreducible k-points) and 7.9 min (12,389 irreducible k-points) on 32 vCPUs.", "Together these used 10 vCPU-hours."]}}